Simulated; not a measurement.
{"formula": "AlVO3", "space_group": "P-1", "property": "band gap and magnetic moments under pressure", "method": {"name": "r²SCAN+U (U = 1 eV on V), from cells of slightly less and more volume with the shape and atoms relaxed, at 0 K", "program": "dft", "known_error": "In our tests of r²SCAN on nine mostly stiff crystals without moments, the gap's dE/d ln V was on average 1.0 eV from the measured one and its dE/dP 7 meV per GPa, though a soft crystal's error per GPa can be many times that, and those tests say nothing of a magnet's slopes."}, "notes": ["The remaining notes are on the crystal's structure and ground state.", "The crystal's structure is within 0.1 Å of space group R-3.", "In our tests on oxides, the gap in r²SCAN with a U missed measured ones by 0.5 eV on average, and was about as often too wide as too narrow.", "r²SCAN+U can choose the wrong magnetic order, or give one to a crystal that really has none.", "With a U, an order of the d orbitals can distort a crystal far more than it really does."], "caution": "The crystal's structure or ground state is in some doubt; see the notes after the results.", "structure": {"cell": {"a": 4.886, "b": 4.891, "c": 5.285, "alpha": 90.08, "beta": 116.94, "gamma": 119.83}, "sites": [["Al", "2i", 0.1996, 0.3505, 0.05], ["V", "2i", 0.2041, 0.8486, 0.5552], ["O", "2i", 0.0057, 0.0579, 0.2398], ["O", "2i", 0.2865, 0.7311, 0.236], ["O", "2i", 0.3254, 0.5558, 0.7629]], "relaxed_in": "r²SCAN+U (U = 1 eV on V)", "starting_structure": "a calculated one from the Materials Project"}, "values": {"gap_slope_with_pressure_meV_per_GPa": -5.5, "gap_slope_with_log_volume_eV": 1.33, "least_direct_gap_slope_with_log_volume_eV": 1.34, "log_moment_slope_with_log_volume": 0.27, "hydrostatic_bulk_modulus_GPa": 240}, "ground_state": {"method": "r²SCAN+U", "program": "dft", "energy_above_hull_meV_per_atom": 24, "band_gap_eV": 1.38, "magnetic_order": "antiferromagnetic", "kind_of_order_is_decided_in_this_method": false}, "notes_on_the_results": {"notes": ["With 2% less and more volume (steps of 0.02 in ln V), and the shape and atoms relaxed, in the same magnetic order, the pressure changes by +4.99 and −4.60 GPa, which is a bulk modulus of 240 GPa. Each 1% of volume changes a by 0.33%, b by 0.33% and c by 0.33%, and the angles too.", "The r²SCAN+U gap changes by −27 meV when squeezed and by +26 meV when stretched, so dE/d ln V is 1.33 eV and dE/dP is −5.5 meV per GPa.", "The least direct gap changes by −27 meV when squeezed and by +26 meV when stretched, so its dE/d ln V is 1.34 eV and its dE/dP is −5.6 meV per GPa.", "The integral of the spin density's size, which is 0.40 μB per atom, changes by −0.54% when squeezed and by +0.53% when stretched, so d ln m/d ln V is 0.27.", "The remaining notes are on the crystal's structure and ground state.", "The crystal's relaxation began in space group R-3 with 10 atoms in the primitive cell, and didn't keep that symmetry.", "Learned potentials relaxed some other structures of this formula and put them higher, and DFT didn't calculate them, so one may still be lower.", "The magnetic order is undecided, since the states that were compared may fill their orbitals differently."]}, "run_times": {"this_property": ["r²SCAN+U relaxation in a fixed cell, 9 runs (20 atoms, 200 k-points, spin-polarised): from 25 s (1 step) to 71 s (5 steps) on 16 vCPUs (AMD EPYC), summing to 6.4 min.", "r²SCAN+U single point with band energies, 3 runs (20 atoms, 200 k-points, bands at 75 k-points, spin-polarised): 18 to 22 s each on 16 vCPUs (AMD EPYC), summing to 61 s.", "Together these used 2.0 vCPU-hours."]}}